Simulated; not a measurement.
{"formula": "Fe3IBr7", "space_group": "P1", "property": "effective masses", "method": {"name": "r²SCAN+U+rVV10 without spin–orbit coupling or phonons, as the bare bands' conductivity masses, averaged over each edge's carriers at 300 K", "program": "The DFT code and BoltzTraP2 26.3.1"}, "notes": ["A carrier's mass is the harmonic mean over directions.", "The distance to the next band is the least at one k-point, among the states within 0.1 eV of the edge.", "Spin–orbit coupling on its heavy atoms can change the masses markedly.", "The moments are held in their order, which a real crystal may have lost at 300 K. Another order, even of nearly the same energy, can halve or double a heavy mass.", "Values are capped at 50 mₑ. A heavier mass is only rough, and the interpolation's noise can make it far too light.", "These masses can depend strongly on the U, and with the same U two codes differed by a quarter in one of our tests. Real carriers in such a crystal may hop as small polarons, which are left out.", "The remaining notes are on the crystal's structure and ground state.", "In our tests on five chlorides and bromides, the gap in r²SCAN with a U was up to 1.5 eV too narrow.", "r²SCAN+U+rVV10 can choose the wrong magnetic order, or give one to a crystal that really has none.", "With a U, an order of the d orbitals can distort a crystal far more than it really does."], "caution": "Some of these results are doubtful; see the notes after them.", "values": {"electron_mass_mₑ": 9.9, "electron_masses_by_direction_mₑ": {"at 11° from the normal to the ab plane": 4.8, "at 11° from b": 12, "at 2° from a": "over 50"}, "electron_mass_within_layers_mₑ": 6.9, "electron_density_of_states_mass_mₑ": 9.7, "effective_density_of_conduction_states_at_300_K_per_cm3": 7.6e+20, "distance_to_the_next_conduction_band_of_its_spin_eV": 0.05, "hole_mass_mₑ": 2.1, "hole_masses_by_direction_mₑ": {"at 4° from [01−1]": 0.82, "at 10° from [111]": 6.5, "at 17° from the normal to the bc plane": 20}, "hole_mass_within_layers_mₑ": 1.5, "hole_density_of_states_mass_mₑ": 3.6, "effective_density_of_valence_states_at_300_K_per_cm3": 1.7e+20, "distance_to_the_next_valence_band_of_its_spin_eV": 0.04}, "structure": {"cell": {"a": 6.265, "b": 7.513, "c": 7.513, "alpha": 60.39, "beta": 89.85, "gamma": 89.36}, "sites": [["Fe", "1a", 0, 0, 0], ["Fe", "1a", 0.0012, 0.506, 0.4927], ["Fe", "1a", 0.0026, 0.5058, 0.9981], ["I", "1a", 0.2813, 0.3389, 0.8281], ["Br", "1a", 0.229, 0.8196, 0.3338], ["Br", "1a", 0.2298, 0.3462, 0.3232], ["Br", "1a", 0.2296, 0.822, 0.8468], ["Br", "1a", 0.7522, 0.6656, 0.1663], ["Br", "1a", 0.7764, 0.1859, 0.1505], ["Br", "1a", 0.7778, 0.188, 0.6585], ["Br", "1a", 0.7794, 0.6644, 0.6693]], "relaxed_in": "r²SCAN+U+rVV10 (U = 2.5 eV on Fe)", "starting_structure": "a calculated one from the Alexandria database"}, "ground_state": {"method": "r²SCAN+U+rVV10", "program": "dft", "energy_above_hull_meV_per_atom": 80, "magnetic_order": "antiferromagnetic"}, "notes_on_the_results": {"notes": ["Electrons: 4.82 mₑ at 11° from the normal to the ab plane, 11.9 at 11° from b and 100 at 2° from a, with a harmonic mean of 9.94. Within the layers the mass runs from 4.82 mₑ at 11° from the normal to the ab plane to 11.9 at 11° from b, with a harmonic mean of 6.86. Their density-of-states mass, with all bands and valleys, is 9.72 mₑ. At the edge's own wavevector, the next band of its spin lies 0.19 eV higher. Among the states within 0.1 eV of the edge, that vertical distance falls to about 0.05 eV.", "HSE06 puts a band edge in another valley, so the masses may differ from these.", "The magnetic cell is twice as large as the crystal's primitive cell. That folds the bands, so the next band can be the same one, brought from another wavevector.", "The remaining notes are on the crystal's structure and ground state.", "The crystal's structure is within 0.1 Å of space group Cm.", "The crystal's relaxation began in space group P3m1 with 11 atoms in the primitive cell, and didn't keep that symmetry."], "on_the_method": {"known_error": "We have no test on magnets or on bands as narrow as its electrons', whose masses depend strongly on the functional and the U, and whose real carriers often hop as small polarons."}}, "run_times": {"this_property": ["r²SCAN+U+rVV10 single point with band energies, 6 runs (22 atoms, 64 k-points, spin-polarised): from 54 s (bands at 1 k-point) to 9.1 min (bands at 320 k-points) on 16 vCPUs (Intel Xeon), summing to 25 min.", "BoltzTraP2, band interpolation and Boltzmann transport (22 atoms, 28 bands, 590 irreducible k-points): 11 s on 4 vCPUs (Intel Xeon).", "Together these used 6.8 vCPU-hours."]}}